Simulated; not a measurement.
{"formula": "Rb2VI5", "space_group": "Cm", "property": "magnetic ground state among collinear orders", "method": {"name": "r²SCAN+U+rVV10 (U = 1 eV on V)", "program": "dft", "known_error": "On oxides and halides with a U in our tests, it told rightly whether a magnet has a net moment or is an antiferromagnet in 158 of 184, missed measured ordered moments by 0.3 μB on average, and gave an order to 10 of 11 that really have none. Its competing phases and elements may have used any of our builds. Put on one zero, their energies agreed within 0.13 meV per atom in nine of ten, but about one magnetic run in fifty ended in another state."}, "notes": ["The moments are spins alone, and a site's is that within a sphere whose radius is about 0.4 of its atom's shortest bond.", "A label such as I1 counts that element's sites, in the structure's order.", "The values with spin–orbit coupling rest on a further run, with no atom moved and the spins started along c. All the others leave it out.", "In our tests on five chlorides and bromides, the gap in r²SCAN with a U was up to 1.5 eV too narrow."], "caution": "Some of these results are doubtful; see the notes after them.", "values": {"magnetic_order": "antiferromagnetic", "kind_of_order_is_decided_in_this_method": true, "net_moment_μB_per_formula_unit": 0.0, "site_moments_μB": {"V": [1.98, -1.98], "I1": [0.05, -0.05], "I2": [0.04, -0.04], "I3": [0.04, -0.04]}, "with_spin_orbit": {"sizes_of_spin_moments_μB": {"V": 1.99}}, "without_it_on_the_same_k_points": {"sizes_of_spin_moments_μB": {"V": 1.98}}, "list_of_orders": [{"order": "the ground state's order (spins opposed in all of the V–V pairs at 7.61 Å and 1/3 at 7.88 Å)", "energy_meV_per_magnetic_atom": -5.6}, {"order": "spins opposed in all of the V–V pairs at 7.61 Å and all at 7.88 Å", "energy_meV_per_magnetic_atom": -5.0}, {"order": "spins opposed in none of the V–V pairs at 7.61 Å and 2/3 at 7.88 Å", "energy_meV_per_magnetic_atom": -3.0}, {"order": "parallel spins", "energy_meV_per_magnetic_atom": 0}]}, "structure": {"cell": {"a": 10.12, "b": 12.089, "c": 7.614, "beta": 129.84}, "sites": [["Rb", "4b", 0, 0.2381, 0], ["V", "2a", 0.4541, 0, 0.4878], ["I", "2a", 0.1847, 0, 0.4543], ["I", "2a", 0.3333, 0, 0.0544], ["I", "2a", 0.7222, 0, 0.9376], ["I", "4b", 0.4809, 0.2313, 0.4927]], "relaxed_in": "r²SCAN+U+rVV10 (U = 1 eV on V)", "starting_structure": "a calculated one from the Alexandria database"}, "ground_state": {"method": "r²SCAN+U+rVV10", "program": "dft", "energy_above_hull_meV_per_atom": 65}, "notes_on_the_results": {"notes": ["By their coarse meshes of k-points, the list's energies can be several meV off.", "The crystal's relaxation moved far from the starting structure.", "Spins are opposed in all of the V–V pairs at 7.61 Å and in all at 7.85 Å. The spins form alternating (001) layers, 5.8 Å apart. With its spins parallel, the net moment is 2.00 μB per formula unit, which counts the spin outside the spheres too.", "This is the lowest state found from 11 collinear starts. The list's distances and energies, per V, are from rougher runs with fewer k-points, on the structure relaxed from parallel spins. With the two compared states relaxed and with the full k-points, this state lies 5.7 meV per V below parallel spins. The list leaves out the state without moments, which lies at +1801.", "The electrons with a U may settle in several states, and this is the lowest that a search found in this cell."]}}